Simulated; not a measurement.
{"formula": "PH2F3", "space_group": "Cmc2_1", "property": "orbital make-up of the electronic states", "method": {"name": "r²SCAN+rVV10, with Löwdin's projections of the states", "program": "our DFT code", "known_error": "In our tests on 61 crystals, our DFT code and VASP agreed within 0.05 eV on a centre and 1 point on a share nine times in ten, but another choice of orbitals often changes a share by 10 to 60% of itself, and typically moves a centre by 0.1 eV, or by 0.3 for an early metal's d and 0.7 for a metal's p."}, "notes": ["Our DFT code projects the states on free atoms' orbitals, made orthogonal by Löwdin's method, and our own script averages over energy, so counts and shares are approximate.", "A shell's centre is the mean energy of the middle 80% of its filled states, over all its element's atoms, and its marks are the means around their 10% and 90% points. Its count includes its share of the bonds, so a formally empty shell has one too.", "What a shell has below the lowest energy that is counted, as in the 2s bands of N, O and F, is left out, so its count can be short.", "Energies are from the valence-band top, and states are counted down to −12 eV. A shell may have gaps between its marks, so its centre is a mean and needn't be a level. Weight in a distant band can pull a mark far out, and the centre too.", "The shares of the highest filled and the lowest empty state are means over any states that are degenerate with them. Those within 0.3 eV can differ, since a flatter band nearby can outweigh that state.", "The rest of the states lies in shells that aren't named, such as most elements' outer s, or in no orbital, as between the atoms.", "The remaining notes are on the crystal's structure and ground state.", "In a crystal of molecules, the gap in r²SCAN+rVV10 was typically 35 to 45% narrower than by G₀W₀ in our tests."], "values": {"filled_shells": {"P 3p": {"electrons_per_atom": 1.7, "centre_eV": -4.88, "lower_mark_eV": -5.9, "upper_mark_eV": -1.0}, "H 1s": {"electrons_per_atom": 1.0, "centre_eV": -3.15, "lower_mark_eV": -8.4, "upper_mark_eV": -0.4}, "F 2p": {"electrons_per_atom": 5.6, "centre_eV": -3.1, "lower_mark_eV": -6.2, "upper_mark_eV": -0.9}}, "shares_within_0.3_eV_of_the_valence_band_top_percent": {"F 2p": 60, "H 1s": 25, "P 3p": 11, "the rest": 4}, "shares_within_0.3_eV_of_the_conduction_band_bottom_percent": {"P 3p": 55, "F 2p": 11, "H 1s": 7, "the rest": 27}, "shares_of_the_highest_filled_state_percent": {"F 2p": 57, "H 1s": 27, "P 3p": 12, "the rest": 4}, "shares_of_the_lowest_empty_state_percent": {"P 3p": 46, "H 1s": 14, "F 2p": 10, "the rest": 31}}, "structure": {"cell": {"a": 5.424, "b": 8.013, "c": 5.979}, "sites": [["P", "4a", 0, 0.1831, 0], ["H", "8b", 0.2282, 0.1078, 0.022], ["F", "4a", 0, 0.1381, 0.7305], ["F", "4a", 0, 0.2283, 0.2677], ["F", "4a", 0, 0.3731, 0.9409]], "relaxed_in": "r²SCAN+rVV10", "starting_structure": "a calculated one from the Materials Project"}, "ground_state": {"method": "r²SCAN+rVV10", "program": "our DFT code", "energy_above_hull_meV_per_atom": 62, "magnetic_order": "none"}, "notes_on_the_results": {"notes": ["The remaining notes are on the crystal's structure and ground state.", "The crystal lies 62 meV per atom above another structure of this formula, one built by analogy with a form of AsCl₂F₃, in space group P4/n, made of separate PF₆ and PH₄ groups."]}, "run_times": {"this_property": ["Our DFT code, r²SCAN+rVV10 single point with density of states (12 atoms, 180 k-points, 1,690-point k-mesh for the density of states): 21 s on 16 vCPUs (AMD EPYC)."]}}